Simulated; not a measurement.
{"property": "migration barrier, by several methods", "host": "ZnTe", "host_structure": "zinc-blende", "defect": "interstitial La", "charge": 3, "unpaired_electrons": 0, "definition": "The highest point of the lowest path that was found on which the guest can travel without end in at least one direction, counted from the defect's lowest form (a form is a relaxed local minimum), at a fixed charge and spin. As for diffusion in equilibrium, the path needn't pass through that form, though a guest that starts there has to get out of it first. The guest may take a host atom's site while that atom stays beside it (within 3.3 Å for the lowest form, unless the path has a lower one, and about 4.7 Å on the way, or 0.3 Å more in the larger cell). It leaves out the energy to form the defect, and any trapping at others. That path is r²SCAN's, for travel in all three dimensions. Only this charge was tried. It needn't be the stable one at a given Fermi level.", "in_every_method": "The structures are r²SCAN's, in fixed supercells on the host's r²SCAN lattice, and the other methods' values are at those. A method shares the doubts of those that it builds on. There is no zero-point, thermal or spin–orbit term, and the two functionals have no added dispersion term. The values are for supercells with no spin polarisation, and a state with opposite moments on two parts of the defect can be lower. A charged cell has a uniform background, and no correction, which would nearly cancel in a barrier.", "check_against_measurements": "Only the two functionals were set against measurements of anything like this defect. The search can miss a lower form or path, which no later method would mend, and a measured barrier can include trapping or be along a harder direction.", "methods": [{"method": "r²SCAN", "program": "dft", "how": "Plane-wave PAW DFT, on the host's r²SCAN lattice, with the supercell fixed and all atoms free. Forms were relaxed from many starts and joined by climbing-image elastic bands, in r²SCAN at 420 eV, in 64 sites with 2×2×2 k-points. The search then went on from its low forms and hops in 128 sites with one mean-value k-point. In all it took 48 relaxations and 25 bands in r²SCAN. r²SCAN's barrier is from single points on the deciding structures, at 520 eV with 2×2×2 k-points. Those runs were made earlier, and aren't among the times below.", "known_error": "It missed 10 loosely measured barriers of interstitials, most in nitrides, by 0.43 eV on average (at worst 1.15 too low).", "doubts": ["Some of these results are doubtful; see the notes after them."], "barrier_eV": 0.65, "notes_on_the_results": {"doubts": ["The r²SCAN search in the smaller supercell gave a path whose top lies 0.3 eV above this path's highest saddle in that same cell. The larger one's search is lighter, so a still lower path is likelier than usual."]}}, {"method": "HSE06", "program": "dft", "how": "r²SCAN's value, plus the change from r²SCAN to HSE06 in self-consistent single points, in 64 sites at 520 eV with 2×2×2 k-points.", "known_error": "With its own structures it did about as well as r²SCAN on those.", "barrier_eV": 0.64}, {"method": "RPA+ on r²SCAN's orbitals", "program": "dft", "how": "r²SCAN's value, plus the change from r²SCAN to exact exchange with random-phase correlation and a local short-range correction, evaluated once on r²SCAN's orbitals. That is for the whole cell of 64 sites at 500 eV, without the cores' correlation, at the one k-point (½, ½, 0).", "known_error": "It wasn't checked on this sort of defect, and was no nearer than r²SCAN to other guests' measured barriers. Another k-point moved its change by up to 0.24 eV in a test with a small gap, and by 0.03 or less in four others.", "barrier_eV": 0.58, "each_run_with_its_scf": ["41.8 minutes on 32 vCPUs, with 30 GiB", "39.6 minutes on 32 vCPUs, with 30 GiB"]}, {"method": "RPA+ on HSE06's orbitals", "program": "dft", "how": "HSE06's value, plus the change from HSE06 to exact exchange with random-phase correlation and a local short-range correction, evaluated once on HSE06's orbitals. That is for the whole cell of 64 sites at 500 eV, without the cores' correlation, at the one k-point (½, ½, 0).", "known_error": "It wasn't checked on this sort of defect, and was no nearer than r²SCAN to other guests' measured barriers. Other k-points moved its change by up to 0.05 eV in five hops in Si and Ge.", "barrier_eV": 0.58, "each_run_with_its_scf": ["58.5 minutes on 32 vCPUs, with 39 GiB", "70.8 minutes on 32 vCPUs, with 39 GiB"]}, {"method": "CCSD(T) embedded in RPA+", "program": "dft", "how": "The value in RPA+ on HSE06's orbitals, plus the change when coupled cluster with singles, doubles and perturbative triples replaces it for a region around the defect, in the same cell and at the same k-point. It keeps about 8 to 11 virtual natural orbitals for each occupied one, with an MP2 correction for more. The rest of the crystal stays in RPA+.", "known_error": "It wasn't checked on this sort of defect, and was no nearer than r²SCAN to other guests' measured barriers. A larger region or more virtual orbitals moved it by up to 0.03 eV in five simple closed-shell hops.", "why_null": "It wasn't run, since a region of whole shells, with all the nearest neighbours of the atoms that change, would have over about 48 occupied orbitals, the limit that was set for these machines' memory.", "barrier_eV": null}], "structures": {"about": "r²SCAN's places in the smaller cell, in Å, of the atoms near the change, at the minimum and then at the saddle, where like atoms are paired by nearness. The saddle needn't lie beside the minimum, so the arrows needn't show a single hop, and an atom's periodic image may be nearer to the guest than the place that is shown.", "unit_cell_ang": [[6.114, 0.0, 0.0], [0.0, 6.114, 0.0], [0.0, 0.0, 6.114]], "supercell_ang": [[0.0, 0.0, 12.228], [12.228, 0.0, 0.0], [0.0, 12.228, 0.0]], "atoms": ["La 0.00 0.00 0.00 → 1.14 -1.52 1.52", "Zn 1.76 -1.74 1.72 → 4.64 -1.53 1.53", "Te 3.18 -3.18 3.18 → 3.23 -3.15 3.15", "Te 3.14 0.00 -0.01 → 3.24 0.09 -0.09", "Te 6.12 0.00 3.06 → 6.18 0.03 3.09", "Te 6.12 -3.07 0.00 → 6.18 -3.09 -0.03", "Te -0.01 -3.14 -0.01 → -0.30 -3.40 -0.34", "Te 0.00 0.00 3.14 → -0.30 0.34 3.39", "Zn -1.75 1.73 1.74 → -1.64 1.63 1.52", "Zn -1.74 -1.74 -1.75 → -1.64 -1.52 -1.63", "Zn 1.71 1.76 -1.76 → 1.36 1.70 -1.70", "Zn 7.59 -1.59 1.59 → 7.77 -1.53 1.53", "Te 0.00 3.14 0.00 → -0.01 3.07 0.03", "Te -3.15 0.00 0.00 → -3.03 0.01 -0.01", "Te 0.00 0.00 -3.16 → -0.01 -0.03 -3.07", "Zn 4.63 -4.63 1.51 → 4.67 -4.74 1.47", "Zn 4.63 -1.51 4.62 → 4.67 -1.47 4.74", "Zn 4.64 1.58 1.59 → 4.68 1.68 1.59", "Zn 4.64 -1.59 -1.58 → 4.68 -1.59 -1.69"]}, "run_times": ["r²SCAN single point, in the DFT code, 2 runs (65 atoms): 33 to 42 s each on 16 vCPUs (AMD EPYC).", "HSE06 single point, in the DFT code, 2 runs (65 atoms): 224 to 274 s each on 16 vCPUs (AMD EPYC).", "RPA+ single point on r²SCAN's orbitals, in the DFT code, 2 runs (65 atoms): 2,379 to 2,510 s each on 32 vCPUs (AMD EPYC).", "RPA+ single point on HSE06's orbitals, in the DFT code, 2 runs (65 atoms): 3,513 to 4,248 s each on 32 vCPUs (AMD EPYC, Intel Xeon)."]}